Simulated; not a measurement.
{"formula": "SmFe4P12", "space_group": "Im-3", "property": "optical response and colour of a metal", "method": {"name": "r²SCAN", "program": "our DFT code", "known_error": "In our tests on 21 metals, its reflectance near 633 nm missed the measured one by 4 percentage points in the median, but by 19 to 28 in copper, TiN and AuAl₂, and in an earlier test by 38 in VN."}, "notes": ["The spectrum is that of independent particles, without local fields or spin–orbit coupling. The free electrons' damping isn't calculated, but taken as 0.1 eV. The transitions between bands are smeared by 0.1 eV, and their lifetimes, which would smooth peaks and dips, are left out.", "A reflectance is a flat surface's at normal incidence, and the colour is that of its mirror reflection in daylight. They and ε are means over polarisations. The film is free-standing and has that mean ε, and the sunlight is AM1.5G. The sphere is far smaller than the wavelength, and a value for a range is a mean over photon energy. The dip is the lowest clear local minimum from 390 to 750 nm, and its place is only rough.", "The 4f electrons of Sm are held in the core, so every transition from or to them is missing.", "The lowest plasmon is taken as the first energy at which ε₁ rises through zero with an ε₂ under 2, or under 5 if that zero is sharp. The strongest peak of energy loss can lie far higher. Over 8 eV ε₁ often grazes zero, so the plasmon can be many eV wide, and another zero could have counted. Its energy hasn't been tested against measurement.", "The remaining notes are on the crystal's structure and ground state.", "Sm is calculated as trivalent, with its 4f electrons held in the core, so their moment and levels are left out. Its PAW file is pslibrary's, regenerated with an added f projector that was set by agreement with VASP.", "r²SCAN puts the magnetic metals Cr, Fe and Co too low in energy beside many of their compounds, so one that has been made can seem unstable, most of all where that element is among its competing phases."], "values": {"unscreened_plasma_energy_of_free_electrons_eV": 1.57, "lowest_plasmon_eV": 21.18, "interband_onset_eV": null, "reflectance_percent": {"450 nm": 46, "550 nm": 46, "633 nm": 47, "650 nm": 48}, "permittivity_at_633_nm": {"ε1": 23, "ε2": 14}, "dip_in_reflectance": {"wavelength_nm": 480, "reflectance_percent": 44}, "interband_ε2": {"0.5 eV": 16, "0.75 eV": 5.0, "1 eV": 3.8, "1.25 eV": 1.5, "1.5 eV": 3.0, "2 eV": 15, "3 eV": 17, "5 eV": 19}, "colour_CIELAB": {"L*": 74, "a*": 1, "b*": 1, "C*": 2}, "sunlight_absorbed_by_an_opaque_piece_percent": 57, "daylight_through_a_10_nm_film_percent": 24, "absorption_of_a_small_sphere_in_water_um2_per_um3": {"400 to 700 nm": 5.2, "700 to 1350 nm": 0.86}, "mean_interband_ε2_from_800_to_2500_nm": 4.5}, "structure": {"cell": {"a": 7.774}, "sites": [["Sm", "2a", 0, 0, 0], ["Fe", "8c", 0.25, 0.25, 0.25], ["P", "24g", 0, 0.1505, 0.3528]], "relaxed_in": "r²SCAN", "starting_structure": "a calculated one from the Materials Project"}, "ground_state": {"method": "r²SCAN", "program": "our DFT code", "energy_above_hull_meV_per_atom": 17, "magnetic_order_without_4f_moments": "none"}, "notes_on_the_results": {"notes": ["The mean ε₁ first rises through zero at 0.24 eV, but with an ε₂ of 39 that is too damped to count as a plasmon. The lowest zero that is sharp, or has little loss, is the plasmon at 21.18 eV.", "Up to 8 eV, the mean ε₂ of the transitions between bands has a local peak of 26 at 4.3 eV. It is already over 1 at 0.3 eV, the lowest energy that is looked at, so no onset is given. A clear window, in which it stays under 1 just above the plasmon, is looked for only where the plasmon lies under 5 eV.", "Between 0.5 and 5 eV, a small sphere of it in water absorbs with its most prominent peak at 0.61 eV, where its cross-section for each volume is 3.5 μm² per μm³ and ε is 5.8 + 11i. By 5 eV that cross-section has risen further, to 28. The sphere's plasmon needs ε₁ near −3.5 and a small ε₂."]}, "run_times": {"this_property": ["Our DFT code, r²SCAN single point with independent-particle optics (17 atoms, 256 k-points, 98 empty bands): 9.7 min on 4 vCPUs (AMD EPYC)."]}}